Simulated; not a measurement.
{"formula": "K2AuAs", "space_group": "Cmcm", "property": "effective masses", "method": {"name": "r²SCAN+rVV10 without spin–orbit coupling or phonons, as the bare bands' conductivity masses, averaged over each edge's carriers at 300 K", "program": "The DFT code and BoltzTraP2 26.3.1", "known_error": "In our tests against HSE06 with spin–orbit coupling, r²SCAN's mean masses were 8% off for the electrons of 12 semiconductors and 13% off for the holes of nine, which were mostly too light."}, "notes": ["A carrier's mass is the harmonic mean over directions.", "The distance to the next band is the least at one k-point, among the states within 0.1 eV of the edge.", "Spin–orbit coupling on its heavy atoms can change the masses markedly.", "Coordinates of k are in the reciprocal axes of the conventional cell.", "The remaining notes are on the crystal's structure and ground state.", "The gap in r²SCAN+rVV10 is typically 20 to 30% too narrow, by our tests.", "With spin–orbit coupling a gap in r²SCAN+rVV10 is usually too narrow, so it needn't be nearer the real one than the gap without."], "values": {"electron_mass_mₑ": 0.31, "electron_masses_by_direction_mₑ": {"along c": 0.14, "along a": 0.66, "along b": 0.87}, "electron_density_of_states_mass_mₑ": 0.42, "effective_density_of_conduction_states_at_300_K_per_cm3": 6.8e+18, "conduction_bottom_at": "Γ", "distance_to_the_next_conduction_band_eV": 0.5, "hole_mass_mₑ": 2.4, "hole_masses_by_direction_mₑ": {"along b": 1.6, "along c": 2.2, "along a": 6.3}, "hole_density_of_states_mass_mₑ": 3.4, "effective_density_of_valence_states_at_300_K_per_cm3": 1.6e+20, "valence_top_at": "zone-boundary point k = (1, 0, 0)", "distance_to_the_next_valence_band_eV": 0.49}, "structure": {"cell": {"a": 9.845, "b": 7.572, "c": 6.14}, "sites": [["K", "8g", 0.172, 0.3485, 0.25], ["Au", "4a", 0, 0, 0], ["As", "4c", 0, 0.7389, 0.25]], "relaxed_in": "r²SCAN+rVV10", "starting_structure": "a calculated one, made by putting other elements into a structure from the Materials Project or the Crystallography Open Database and relaxing it with the learned potential PET-OMat"}, "ground_state": {"method": "r²SCAN+rVV10", "program": "dft", "energy_above_hull_meV_per_atom": 0, "magnetic_order": "none"}, "run_times": {"this_property": ["r²SCAN+rVV10 single point with band energies (8 atoms, 36 k-points, bands at 48 k-points): 28 s on 4 vCPUs (Intel Xeon).", "r²SCAN+rVV10 single point with band energies, 5 runs (8 atoms, 36 k-points): from 5 s (bands at 254 k-points) to 23 s (bands at 284 k-points) on 16 vCPUs, summing to 51 s.", "BoltzTraP2, band interpolation and Boltzmann transport (8 atoms, 3 bands, 799 irreducible k-points): 19 s on 4 vCPUs (AMD EPYC).", "Together these used 17 vCPU-minutes."]}}